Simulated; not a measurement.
{"formula": "U4PuO10", "space_group": "R-3m", "property": "magnetic ground state among collinear orders", "method": {"name": "r²SCAN+U (U = 1 eV on uranium and 1 eV on Pu)", "program": "dft", "known_error": "Our tests don't give its error for the magnetic order of a compound of Np or Pu, and it can choose the wrong order, or give one to a crystal that really has none. Its competing phases and elements may have used any of our builds. Put on one zero, their energies agreed within 0.13 meV per atom in nine of ten, but about one magnetic run in fifty ended in another state."}, "notes": ["The moments are spins alone, and a site's is that within a sphere whose radius is about 0.4 of its atom's shortest bond.", "A label such as U1 counts that element's sites, in the structure's order.", "The values with spin–orbit coupling rest on a further run, with no atom moved and the spins started along c. All the others leave it out. A small change in an actinide's spin doesn't show that the coupling matters little.", "The polarisation is averaged over about 0.1 eV.", "The moments on uranium and plutonium are the spins alone, without the orbital moment, which opposes the spin and is usually as large or larger. The real moments on uranium and plutonium, and their order, may be quite different, or they may vanish. With five 5f electrons plutonium's real moment is about 1 μB at most, and with six it is zero, so a larger spin here doesn't mean a larger real moment."], "caution": "Some of these results are doubtful; see the notes after them.", "values": {"magnetic_order": "ferromagnetic", "kind_of_order_is_decided_in_this_method": false, "net_moment_μB_per_formula_unit": 12.0, "magnetisation_T": 0.69, "site_moments_μB": {"U1": 1.7, "U2": 1.57, "Pu": 4.01, "O3": -0.03, "O4": -0.05}, "spin_polarisation_at_fermi_level_percent": 100, "whole_band_gap_of_the_insulating_spin_eV": 4.24, "with_spin_orbit": {"sizes_of_spin_moments_μB": {"U": {"from": 1.48, "to": 1.6}, "Pu": 3.83}, "net_spin_moment_μB_per_formula_unit": 11.46}, "without_it_on_the_same_k_points": {"sizes_of_spin_moments_μB": {"U": {"from": 1.57, "to": 1.69}, "Pu": 4.01}, "net_spin_moment_μB_per_formula_unit": 12.0}, "list_of_orders": [{"order": "parallel spins", "energy_meV_per_magnetic_atom": 0}, {"order": "spins opposed in none of the Pu–U2 pairs at 3.81 Å, none of the U1–U2 pairs at 3.83 Å, all of the U1–U1 pairs at 3.83 Å and none of the Pu–U1 pairs at 6.60 Å", "energy_meV_per_magnetic_atom": 2.2}, {"order": "spins opposed in half of the Pu–U2 pairs at 3.81 Å, none of the U1–U2 pairs at 3.83 Å, all of the U1–U1 pairs at 3.83 Å and half of the Pu–U1 pairs at 6.60 Å", "energy_meV_per_magnetic_atom": 3.2}, {"order": "Pu opposed to U (spins opposed in all of the Pu–U2 pairs at 3.81 Å, none of the U1–U2 pairs at 3.83 Å, none of the U1–U1 pairs at 3.83 Å and all of the Pu–U1 pairs at 6.60 Å)", "energy_meV_per_magnetic_atom": 3.5}]}, "structure": {"cell": {"a": 3.896, "c": 46.576}, "sites": [["U", "6c", 0, 0, 0.2002], ["U", "6c", 0, 0, 0.3996], ["Pu", "3a", 0, 0, 0], ["O", "6c", 0, 0, 0.0511], ["O", "6c", 0, 0, 0.1502], ["O", "6c", 0, 0, 0.2498], ["O", "6c", 0, 0, 0.3511], ["O", "6c", 0, 0, 0.4497]], "relaxed_in": "r²SCAN+U (U = 1 eV on uranium and 1 eV on Pu)", "starting_structure": "a calculated one from the Alexandria database"}, "ground_state": {"method": "r²SCAN+U", "program": "dft", "energy_above_hull_meV_per_atom": 13}, "notes_on_the_results": {"notes": ["By their coarse meshes of k-points, the list's energies can be several meV off.", "The magnetic order is undecided, since the lowest states are too close to rank with confidence. One of them has opposed spins and no net moment, and the values are for another.", "This is the lowest state found from 25 collinear starts. The list's distances and energies, per U or Pu atom, are from rougher runs with fewer k-points, on the structure relaxed from parallel spins. With the two compared states relaxed and with the full k-points, the best other state lies 2.2 meV per U or Pu atom higher. The list leaves out further states, from +4.3 up.", "An order of the f orbitals strains the crystal by up to 0.4% and shifts atoms by up to 0.04 Å, which is averaged out in the structure that is given. Before that averaging, U1 has 8 O at 2.31 to 2.41 Å; U2 has 8 O at 2.26 to 2.40 Å.", "The electrons with a U may settle in several states, and this is the lowest that a search found in this cell. The orbitals with a U have less symmetry than the starting structure, and the atoms were free to follow.", "It is a half-metal, with its gap in the minority spin.", "The crystal comes out as a metal with its U, which suits insulators: a U favours moments, and an order of charges or orbitals that would open a gap can be missed."]}}